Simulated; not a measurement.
{"formula": "Ce5C6Br3", "space_group": "C2/m", "property": "surface energy and work function", "of": {"face": "(2 0 -1)", "terminations": ["Ce, with C at 0.58 Å beneath it as cut", "Br, with Br at 0.95 Å beneath it as cut"]}, "method": {"name": "r²SCAN on a slab", "program": "dft", "known_error": "In our r²SCAN tests on four faces of Fe and Ni, work functions were 0.25 to 1.0 eV too low, and Fe's mean surface energy matched measurement; other magnets' are untested."}, "notes": ["The slab was started in the crystal's magnetic order, and no other was tried at the face.", "Its f electrons can settle in other orbitals than the crystal's, which isn't checked directly. In our tests that moved a metal's surface energy by about 0.1 J/m², and made an oxide's far too high.", "The surface stress is rough: in our test on one face of a metal, it went from 0.8 to 1.9 N/m with the mesh and the thickness.", "The moments are sizes, for each element's outermost atoms, however deep those lie. Each is within a sphere whose radius is about 0.4 of its atom's shortest bond, so a change in that bond at the face changes the value by that alone.", "The cut isn't flat, but goes round some atoms.", "The cut breaks 5.6 Ce–Br (3.11 to 3.18 Å) and 3.7 Ce–C (2.46 to 2.47 Å) bonds per nm², for the two new faces together.", "The slab's two sides differ, so its energy and stress are their means, and any pair of numbers is in the order of the terminations.", "The slab is bare and stoichiometric. A learned potential (PET-OMat) chose its cut and starting positions, from which r²SCAN relaxed it, with its middle held. A reconstruction may have been missed, and no other thickness was tried.", "The remaining notes are on the crystal's structure and ground state.", "r²SCAN leaves the 4f electron of trivalent Ce at the Fermi level, which can make an insulator a metal. A partly filled 4f shell has several states in r²SCAN, and a calculation can end in one that is up to 0.1 eV per atom above the lowest.", "r²SCAN can give a metal moments that are too large, or that the real one lacks, and can choose the wrong order."], "caution": "The crystal's structure or ground state is in some doubt; see the notes after the results.", "structure": {"cell": {"a": 22.606, "b": 3.906, "c": 16.472, "beta": 124.15}, "sites": [["Ce", "4i", 0.0001, 0, 0.3966], ["Ce", "4i", 0.0022, 0, 0.8985], ["Ce", "4i", 0.33, 0, 0.6191], ["Ce", "4i", 0.3344, 0, 0.4004], ["Ce", "4i", 0.3384, 0, 0.8518], ["C", "4i", 0.1281, 0, 0.2308], ["C", "4i", 0.1297, 0, 0.4673], ["C", "4i", 0.1983, 0, 0.2858], ["C", "4i", 0.2002, 0, 0.5169], ["C", "4i", 0.4644, 0, 0.4803], ["C", "4i", 0.4641, 0, 0.9649], ["Br", "4i", 0.1691, 0, 0.0137], ["Br", "4i", 0.1695, 0, 0.7489], ["Br", "4i", 0.4847, 0, 0.2383]], "relaxed_in": "r²SCAN", "starting_structure": "a calculated one from the Materials Project", "slab": {"atoms": 56, "thickness_A": 11.2, "surface_cell": {"a": 7.81, "b": 13.92, "gamma": 98.0}}}, "values": {"mean_surface_energy_J_per_m2": 0.6, "work_function_eV": [2.45, 4.31], "mean_tensile_surface_stress_averaged_over_directions_N_per_m": 0.2, "outer_atoms_move_out_from_slab_middle_A": [{"Ce": -0.27}, {"Br": -0.02}], "moment_within_spheres_of_topmost_atoms_μB": [{"Ce": 0.93}, {"Ce": 0.9}], "their_moment_within_spheres_in_the_crystal_μB": [{"Ce": 0.86}, {"Ce": 0.74}]}, "ground_state": {"method": "r²SCAN", "program": "dft", "energy_above_hull_meV_per_atom": 21, "magnetic_order": "antiferromagnetic", "kind_of_order_is_decided_in_this_method": false}, "notes_on_the_results": {"notes": ["Another cut of this face gives 0.66 J/m², as the mean of its two sides.", "The remaining notes are on the crystal's structure and ground state.", "Two compounds that might be among its lowest competing phases, Ce₁₂C₆Br₁₇ (structure by analogy, space group C2/c, with 70 atoms in its primitive cell) and Ce₃C₂Br₃ (from the Materials Project, space group C222_1, with 64 atoms in its primitive cell), went uncalculated, so the energy above the hull may be too low.", "The magnetic order is undecided, since the lowest states are too close to rank with confidence.", "In its magnetic order, a distortion shifts atoms by up to 0.03 Å, which is averaged out in the structure that is given."]}, "run_times": {"this_property": ["The learned potential PET-OMat, first guess at the structure, which DFT may not use (56 atoms): 14 s on 4 vCPUs (AMD EPYC).", "The learned potential PET-OMat, screening and relaxations of candidate slabs, 4 runs: from 1.9 min (at most 96 atoms, 2 faces) to 20 min (at most 186 atoms, 12 faces) on 16 vCPUs (AMD EPYC), summing to 28 min.", "r²SCAN relaxation in a fixed cell (112 atoms, 9 k-points, spin-polarised, cell with vacuum, 11 steps): 37 min on 32 vCPUs (Intel Xeon).", "r²SCAN relaxation in a fixed cell, 4 runs (56 atoms, spin-polarised, cell with vacuum): from 17 min (15 k-points, 7 steps) to 38 min (20 k-points, 14 steps) on 16 vCPUs (Intel Xeon), summing to 1.9 h.", "r²SCAN single point (112 atoms, 20 k-points, spin-polarised, cell with vacuum): 37 min on 32 vCPUs (Intel Xeon).", "r²SCAN single point, 7 runs (56 atoms, spin-polarised): from 12 min (168 k-points) to 32 min (28 k-points, cell with vacuum) on 16 vCPUs (Intel Xeon), summing to 2.5 h.", "Together these used 117 vCPU-hours.", "These runs were for 5 cuts of its faces together."]}}